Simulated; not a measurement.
{"formula": "InAlP2", "space_group": "P-4m2", "property": "a dopant's or impurity's charge states, levels and formation energy", "of": {"defect": "Re on Al's site"}, "series": ["Guests on Al's site in InAlP2 (P-4m2)", "Re on Al's site in different crystals"], "results": {"r²SCAN": {"method": {"name": "r²SCAN supercell at one k-point, searched from several starting structures in PBEsol, corrected for its size, and set against HSE06's band edges, with the energies of the states that are stable or nearly so from a larger supercell of 96 atoms", "program": "VASP 6.6.1 for the supercells and the alignment of the band edges, and our DFT code for the host's permittivities, gap in HSE06 and competing phases, with our own scripts for the search, the relaxations and the size correction", "known_error": "As it's run here, against 33 measured levels of 4d and 5d metals on a site (21 in Si or Ge), this method was 0.18 eV off on average, or 14% of the gap (35% at worst), and mostly too high, where guessing mid-gap is 26% off. Any that it didn't find in the gap (5) count as at its edge. That passed our mark. The tests of the method as it's run here weren't blind: the calculation, and our rules for which values count, were refined after results on those cases had been seen, though nothing was fitted to them. Formation energies were checked only for 8 interstitial 3d metals in Si, and were 0.43 eV (16%) from measured ones on average, and mostly too low.", "formation_energies": "They are VASP's, all lowered by 0.02 eV, which is our DFT code's difference from it on single points at a charge of 0, each with its own elements. That is because VASP's PAW files here are lighter."}, "values": {"host_band_gap_in_HSE06_eV": 2.27, "stable_charges": [2, 1, 0, -1], "transition_levels": [{"charges": "+2/+1", "above_valence_band_eV": 0.33, "below_conduction_band_eV": 1.94}, {"charges": "+1/0", "above_valence_band_eV": 0.78, "below_conduction_band_eV": 1.49}, {"charges": "0/-1", "above_valence_band_eV": 1.82, "below_conduction_band_eV": 0.44}], "formation_energy_with_fermi_level_at_valence_band_top_eV": {"+2": 1.38, "+1": 1.7, "0": 2.48, "-1": 4.3, "-2": 6.7, "-3": 9.64}, "formation_energy_with_fermi_level_in_mid_gap_eV": 2.48, "growth_for_these_energies": {"favours_the_defect": "most", "chemical_potentials_from_elements_at_0_K_eV": {"Re": -0.13, "Al": -0.83}, "in_equilibrium_with": ["the phases into which the crystal would decompose, in its place", "solid Re₂P from the Materials Project", "solid Re₃P₄ from the Materials Project", "solid AlP from the Materials Project"]}, "unpaired_electrons": {"+2": 2, "+1": 1, "0": 0, "-1": 1}, "capture_of_a_carrier": {"charge_before": 1, "captures": "electron", "zero_phonon_line_eV": 1.49, "relaxation_energy_eV": 0.11, "mean_phonon_energy_meV": null, "huang_rhys_factor": null, "classical_barrier_to_nonradiative_capture_eV": null, "emission_peak_if_radiative_eV": 1.38, "emission_width_at_300_K_eV": 0.18}}, "bader_charges": {"method": "Bader's partition of r²SCAN's density in our DFT code, on VASP's structures and spins, in units of e. They are usually much smaller than formal charges.", "by_the_cell's_charge": {"+2": {"guest": 0.73, "atom_that_it_replaces": 2.2, "nearest_neighbours": [{"element": "P", "count": 4, "mean_charge": -1.02, "in_the_perfect_crystal": -1.58}]}, "+1": {"guest": 0.66, "atom_that_it_replaces": 2.2, "nearest_neighbours": [{"element": "P", "count": 4, "mean_charge": -1.09, "in_the_perfect_crystal": -1.58}]}, "0": {"guest": 0.57, "atom_that_it_replaces": 2.2, "nearest_neighbours": [{"element": "P", "count": 4, "mean_charge": -1.12, "in_the_perfect_crystal": -1.58}]}, "−1": {"guest": 0.47, "atom_that_it_replaces": 2.2, "nearest_neighbours": [{"element": "P", "count": 4, "mean_charge": -1.17, "in_the_perfect_crystal": -1.58}]}}}, "second_code": {"method": "Our DFT code repeated the stable states in r²SCAN as single points on VASP's structures and spins, with its own PAW files and its own energies of the elements. It then searched each for a lower electronic state, with the spin free and the atoms held. The structures, the band edges, any change in a larger supercell and any hydrogen-like estimate are taken from the first calculation, so those aren't checked.", "levels_above_valence_band": {"(+2/+1)": {"VASP_eV": 0.33, "dft_eV": 0.34, "difference_as_percent_of_the_gap": 0.4}, "(+1/0)": {"VASP_eV": 0.78, "dft_eV": 0.79, "difference_as_percent_of_the_gap": 0.4}, "(0/−1)": {"VASP_eV": 1.82, "dft_eV": 1.82, "difference_as_percent_of_the_gap": -0.1}}, "formation_energy_from_the_elements_in_mid_gap": {"VASP_eV": 3.2, "dft_eV": 3.18, "difference_as_percent": -0.6}, "search_by_charge": {"+2": "It found no state more than 0.05 eV lower.", "+1": "It found no state more than 0.05 eV lower.", "0": "It found no state more than 0.05 eV lower.", "−1": "It found no state more than 0.05 eV lower."}}, "g0w0": {"method": "Our DFT code ran G₀W₀ from r²SCAN, without spin–orbit coupling, on the host's own cell, with a k-mesh of 4×4×3, and on the defect's closed shells, with the supercell's 48 sites and one k-point. A closed shell's quasiparticle gives the level with the atoms held, and our own code corrects that for the cell's size, taking its charge as a point. VASP's energy of the relaxation that follows is added where an electron leaves, and subtracted where one arrives. A level that takes several electrons at once is the mean of its steps. These levels weren't converged in the cell's size or checked against measurements, and a d or f level can depend strongly on the functional from which G₀W₀ starts.", "host's_gap_eV": 2.49, "levels": {"(+1/0)": {"r²SCAN's_level_as_percent_of_HSE06's_gap": 34, "G₀W₀'s_level_above_its_valence_band_eV": 0.9, "as_percent_of_its_gap": 36, "steps": [{"from_charge": 0, "to_charge": 1, "G₀W₀'s_level_with_the_atoms_held_eV": 0.86, "r²SCAN's_relaxation_energy_eV": 0.1, "change_in_a_larger_supercell_eV": -0.06}]}, "(0/−1)": {"r²SCAN's_level_as_percent_of_HSE06's_gap": 80, "G₀W₀'s_level_above_its_valence_band_eV": 1.92, "as_percent_of_its_gap": 77, "steps": [{"from_charge": 0, "to_charge": -1, "G₀W₀'s_level_with_the_atoms_held_eV": 2.25, "r²SCAN's_relaxation_energy_eV": 0.19, "change_in_a_larger_supercell_eV": -0.13}]}}}}, "HSE06": {"method": {"name": "HSE06 supercell at one k-point, with the atoms relaxed from where r²SCAN left them after a search in PBEsol, and corrected for its size, with r²SCAN's changes of energy in a larger supercell of 96 atoms", "program": "Our DFT code, after the semilocal runs in VASP 6.6.1, with our own scripts for the search, the relaxations and the size correction", "known_error": "As it's run here, against 33 measured levels of 4d and 5d metals on a site (21 in Si or Ge), this method was 0.12 eV off on average, or 10% of the gap (32% at worst), and mostly too high, where guessing mid-gap is 26% off. Any that it didn't find in the gap (6) count as at its edge. That passed our mark. The tests of the method as it's run here weren't blind: the calculation, and our rules for which values count, were refined after results on those cases had been seen, though nothing was fitted to them."}, "values": {"host_band_gap_eV": 2.27, "stable_charges": [2, 1, 0, -1], "transition_levels": [{"charges": "+2/+1", "above_valence_band_eV": 0.2, "below_conduction_band_eV": 2.07}, {"charges": "+1/0", "above_valence_band_eV": 0.71, "below_conduction_band_eV": 1.56}, {"charges": "0/-1", "above_valence_band_eV": 1.8, "below_conduction_band_eV": 0.47}], "capture_of_a_carrier": {"charge_before": 1, "captures": "electron", "zero_phonon_line_eV": 1.56, "relaxation_energy_eV": 0.11, "mean_phonon_energy_meV": null, "huang_rhys_factor": null, "classical_barrier_to_nonradiative_capture_eV": null, "emission_peak_if_radiative_eV": 1.45, "emission_width_at_300_K_eV": 0.17}}}, "DD-RSH-CAM": {"method": {"name": "DD-RSH-CAM supercell at one k-point, with the atoms relaxed from where r²SCAN left them after a search in PBEsol, and corrected for its size, with r²SCAN's changes of energy in a larger supercell of 96 atoms", "program": "Our DFT code, after the semilocal runs in VASP 6.6.1, with our own scripts for the search, the relaxations and the size correction", "known_error": "As it's run here, against 31 measured levels of 4d and 5d metals on a site (21 in Si or Ge), this method was 0.17 eV off on average, or 13% of the gap (32% at worst), and mostly too high, where guessing mid-gap is 25% off. Any that it didn't find in the gap (6) count as at its edge. That passed our mark. It gave no value for 2 more. The tests of the method as it's run here weren't blind: the calculation, and our rules for which values count, were refined after results on those cases had been seen, though nothing was fitted to them."}, "values": {"host_band_gap_eV": 2.38, "stable_charges": [2, 1, 0, -1], "transition_levels": [{"charges": "+2/+1", "above_valence_band_eV": 0.28, "below_conduction_band_eV": 2.09}, {"charges": "+1/0", "above_valence_band_eV": 0.78, "below_conduction_band_eV": 1.6}, {"charges": "0/-1", "above_valence_band_eV": 1.86, "below_conduction_band_eV": 0.51}], "capture_of_a_carrier": {"charge_before": 1, "captures": "electron", "zero_phonon_line_eV": 1.6, "relaxation_energy_eV": 0.11, "mean_phonon_energy_meV": null, "huang_rhys_factor": null, "classical_barrier_to_nonradiative_capture_eV": null, "emission_peak_if_radiative_eV": 1.49, "emission_width_at_300_K_eV": 0.17}}}}, "formation_energy_from_the_elements_in_mid_gap": {"about": "The guest comes from its element at 0 K, and any atom that it replaces returns to its own, so no compound limits their chemical potentials. The Fermi level is in the middle of HSE06's gap, and each method has its own lowest charge there. The elements have r²SCAN's structures and magnetic orders in each method, but for weak moments and moves worth under 0.05 eV, and any change that r²SCAN found in a larger supercell is added in each. Unless it's noted otherwise, the r²SCAN and rev-vdW-DF2 values are VASP's, shifted by our DFT code's difference from it on single points in r²SCAN. The HSE06 value comes from the same code and supercells as its levels, with no dispersion forces. The rev-vdW-DF2 value comes from single points in VASP on r²SCAN's structures and spins, at each charge within 0.5 eV of the lowest in r²SCAN. HSE06's and rev-vdW-DF2's formation energies haven't been checked against measurements. HSE06's value rests on elemental Re, and a hybrid is poorly suited to a metal with partly filled d bands.", "r²SCAN": {"program": "VASP, shifted towards our DFT code", "charge": 0, "energy_eV": 3.18}, "HSE06": {"program": "our DFT code", "charge": 0, "energy_eV": 3.25, "by_charge_with_fermi_level_at_valence_band_top_eV": {"+2": 2.34, "+1": 2.54, "0": 3.25, "−1": 5.04}}, "rev-vdW-DF2": {"program": "VASP, shifted towards our DFT code", "charge": 0, "energy_eV": 3.25}, "agreement": {"on_the_sign": "they agree", "spread_eV": 0.07, "spread_as_percent_of_the_mean_size": 2}}, "explaining_quantities": {"about": "These are for the first supercell, and the charges that came out stable, except those whose energy is only an estimate. Each functional relaxes from the last one's structure, and stops once it's predicted to gain under 8 meV more (16 in r²SCAN, after its first step), so distances may be a few hundredths of an Å off its own minimum, or still the last one's. One k-point can split bonds that should be equal, by as much as 6% for a soft centre in a narrow gap, and so a splitting of that size doesn't show a real distortion. A guest's move off its site may be false too. Orbitals are Kohn–Sham ones at the supercell's one k-point, which misses the band edges, and count from that functional's own valence-band top with no correction for the cell's charge, so they aren't transition levels. The nearest atoms needn't all be bonded.", "host_band_edges_on_r²SCAN's_structure_with_the_mean_potentials_aligned": {"r²SCAN": {"valence_band_top_eV": 0.0, "conduction_band_bottom_eV": 1.92}, "HSE06": {"valence_band_top_eV": -0.27, "conduction_band_bottom_eV": 2.0}}, "host_static_permittivity_in_r²SCAN_principal_values": [10.9, 10.9, 11.0], "r²SCAN": {"moments_and_shares": "within VASP's atomic spheres", "nearest_atoms_of_the_replaced_atom_Å": {"P": [2.39, 2.39, 2.39, 2.39]}, "by_charge": {"+2": {"nearest_atoms_Å": {"P": [2.3, 2.31, 2.31, 2.32]}, "guest_off_its_site_Å": 0.01, "largest_move_of_a_host_atom_Å": 0.1, "the_cell's_moment_μB": 2, "moment_on_the_guest_μB": 1.25, "highest_filled_orbital": {"eV": -0.1, "percent_on_the_guest": 35}, "lowest_empty_orbital": {"eV": 0.48, "percent_on_the_guest": 70}}, "+1": {"nearest_atoms_Å": {"P": [2.31, 2.31, 2.32, 2.32]}, "guest_off_its_site_Å": 0.01, "largest_move_of_a_host_atom_Å": 0.08, "the_cell's_moment_μB": 1, "moment_on_the_guest_μB": 0.62, "highest_filled_orbital": {"eV": 0.35, "percent_on_the_guest": 70}, "lowest_empty_orbital": {"eV": 0.76, "percent_on_the_guest": 61}}, "0": {"nearest_atoms_Å": {"P": [2.31, 2.32, 2.32, 2.33]}, "guest_off_its_site_Å": 0.0, "largest_move_of_a_host_atom_Å": 0.08, "the_cell's_moment_μB": 0, "highest_filled_orbital": {"eV": 0.67, "percent_on_the_guest": 61}, "lowest_empty_orbital": {"eV": 1.7, "percent_on_the_guest": 57}}, "-1": {"nearest_atoms_Å": {"P": [2.31, 2.32, 2.33, 2.34]}, "guest_off_its_site_Å": 0.09, "largest_move_of_a_host_atom_Å": 0.13, "the_cell's_moment_μB": 1, "moment_on_the_guest_μB": 0.47, "highest_filled_orbital": {"eV": 1.44, "percent_on_the_guest": 59}, "lowest_empty_orbital": {"eV": 2.0, "percent_on_the_guest": 46}}}}, "HSE06": {"moments_and_shares": "Hirshfeld's and Voronoi's, in our DFT code", "nearest_atoms_of_the_replaced_atom_Å": {"P": [2.39, 2.39, 2.39, 2.39]}, "by_charge": {"+2": {"nearest_atoms_Å": {"P": [2.3, 2.3, 2.31, 2.31]}, "guest_off_its_site_Å": 0.01, "largest_move_of_a_host_atom_Å": 0.1, "the_cell's_moment_μB": 2, "moment_on_the_guest_μB": 1.21, "highest_filled_orbital": {"eV": -0.15, "percent_on_the_guest": 17}, "lowest_empty_orbital": {"eV": 0.95, "percent_on_the_guest": 46}}, "+1": {"nearest_atoms_Å": {"P": [2.31, 2.31, 2.31, 2.31]}, "guest_off_its_site_Å": 0.01, "largest_move_of_a_host_atom_Å": 0.09, "the_cell's_moment_μB": 1, "moment_on_the_guest_μB": 0.6, "highest_filled_orbital": {"eV": 0.18, "percent_on_the_guest": 43}, "lowest_empty_orbital": {"eV": 1.24, "percent_on_the_guest": 42}}, "0": {"nearest_atoms_Å": {"P": [2.31, 2.31, 2.31, 2.32]}, "guest_off_its_site_Å": 0.01, "largest_move_of_a_host_atom_Å": 0.09, "the_cell's_moment_μB": 0, "highest_filled_orbital": {"eV": 0.57, "percent_on_the_guest": 39}, "lowest_empty_orbital": {"eV": 2.14, "percent_on_the_guest": 32}}, "-1": {"nearest_atoms_Å": {"P": [2.31, 2.32, 2.33, 2.33]}, "guest_off_its_site_Å": 0.13, "largest_move_of_a_host_atom_Å": 0.15, "the_cell's_moment_μB": 1, "moment_on_the_guest_μB": 0.52, "highest_filled_orbital": {"eV": 1.38, "percent_on_the_guest": 34}, "lowest_empty_orbital": {"eV": 2.42, "percent_on_the_guest": 22}}}}, "DD-RSH-CAM": {"moments_and_shares": "Hirshfeld's and Voronoi's, in our DFT code", "nearest_atoms_of_the_replaced_atom_Å": {"P": [2.39, 2.39, 2.39, 2.39]}, "by_charge": {"+2": {"nearest_atoms_Å": {"P": [2.3, 2.3, 2.31, 2.31]}, "guest_off_its_site_Å": 0.01, "largest_move_of_a_host_atom_Å": 0.1, "the_cell's_moment_μB": 2, "moment_on_the_guest_μB": 1.31, "highest_filled_orbital": {"eV": -0.22, "percent_on_the_guest": 13}, "lowest_empty_orbital": {"eV": 1.19, "percent_on_the_guest": 46}}, "+1": {"nearest_atoms_Å": {"P": [2.3, 2.31, 2.31, 2.31]}, "guest_off_its_site_Å": 0.01, "largest_move_of_a_host_atom_Å": 0.09, "the_cell's_moment_μB": 1, "moment_on_the_guest_μB": 0.64, "highest_filled_orbital": {"eV": 0.1, "percent_on_the_guest": 41}, "lowest_empty_orbital": {"eV": 1.47, "percent_on_the_guest": 41}}, "0": {"nearest_atoms_Å": {"P": [2.31, 2.31, 2.31, 2.31]}, "guest_off_its_site_Å": 0.01, "largest_move_of_a_host_atom_Å": 0.09, "the_cell's_moment_μB": 0, "highest_filled_orbital": {"eV": 0.49, "percent_on_the_guest": 36}, "lowest_empty_orbital": {"eV": 2.31, "percent_on_the_guest": 31}}, "-1": {"nearest_atoms_Å": {"P": [2.31, 2.32, 2.32, 2.33]}, "guest_off_its_site_Å": 0.13, "largest_move_of_a_host_atom_Å": 0.15, "the_cell's_moment_μB": 1, "moment_on_the_guest_μB": 0.54, "highest_filled_orbital": {"eV": 1.32, "percent_on_the_guest": 33}, "lowest_empty_orbital": {"eV": 2.58, "percent_on_the_guest": 20}}}}}, "structure": {"host": {"relaxed_in": "r²SCAN", "relaxed_by": "our DFT code", "cell": {"a": 4.016, "c": 5.694}, "sites": [["In", "1a", 0, 0, 0], ["Al", "1c", 0.5, 0.5, 0.5], ["P", "2g", 0, 0.5, 0.2724]], "starting_structure": "a calculated one, made by putting other elements into a structure from the Materials Project or the Crystallography Open Database and relaxing it with the learned potential PET-OMat"}, "defect_in_r²SCAN": {"supercell_vectors_Å": [[-4.016, -8.033, -5.694], [4.016, -8.033, 5.694], [-8.033, 4.016, 5.694]], "the_16_nearest_atoms_from_the_guest_by_charge_Å": {"+2": [["P", 1.93, 0.01, -1.25], ["P", -1.94, 0.01, -1.26], ["P", -0.01, -1.96, 1.24], ["P", 0.0, 1.96, 1.24], ["In", 2.05, -1.99, 2.85], ["Al", -4.04, 0.0, 0.04], ["In", 2.06, 1.99, 2.86], ["Al", 4.04, 0.0, 0.04], ["In", -2.05, -1.99, 2.86], ["Al", 0.0, -4.05, -0.06], ["In", 2.0, -2.05, -2.88], ["In", -2.05, 1.99, 2.88], ["Al", 0.01, 4.06, -0.06], ["In", -1.98, -2.06, -2.9], ["In", -1.99, 2.06, -2.9], ["In", 2.0, 2.07, -2.88]], "+1": [["P", 1.95, 0.0, -1.24], ["P", -0.01, -1.95, 1.24], ["P", -1.95, 0.0, -1.25], ["P", 0.0, 1.96, 1.25], ["Al", -4.02, 0.0, 0.04], ["In", 2.03, -1.99, 2.85], ["Al", 4.03, 0.0, 0.03], ["Al", 0.0, -4.03, -0.03], ["Al", 0.01, 4.03, -0.03], ["In", 2.03, 2.0, 2.86], ["In", 2.01, -2.03, -2.85], ["In", -2.02, 1.99, 2.87], ["In", -2.03, -2.0, 2.86], ["In", -1.98, -2.03, -2.88], ["In", -1.99, 2.03, -2.87], ["In", 2.0, 2.03, -2.86]], "0": [["P", -0.02, -1.95, 1.25], ["P", 1.94, 0.0, -1.26], ["P", -0.01, 1.95, 1.25], ["P", -1.95, 0.0, -1.27], ["In", 2.0, -2.0, 2.84], ["Al", 4.0, -0.01, 0.02], ["Al", -0.01, -4.01, -0.02], ["Al", -4.01, -0.01, 0.01], ["In", 2.0, 2.01, 2.84], ["Al", 0.0, 4.02, -0.02], ["In", 2.0, 2.01, -2.84], ["In", -2.01, 2.0, 2.85], ["In", -2.0, -2.01, -2.86], ["In", 2.01, -2.01, -2.85], ["In", -2.02, -2.01, 2.84], ["In", -2.01, 2.01, -2.85]], "-1": [["P", -0.01, -1.91, 1.31], ["P", -0.01, 1.91, 1.31], ["P", 2.04, 0.0, -1.14], ["P", -2.04, 0.0, -1.15], ["In", 2.02, 1.99, -2.72], ["In", 2.03, -1.99, -2.72], ["In", -2.02, -1.99, -2.73], ["In", -2.03, 2.0, -2.73], ["Al", 0.0, -3.99, 0.09], ["Al", -0.03, 4.0, 0.09], ["In", 1.97, -2.0, 2.9], ["In", -1.98, 1.99, 2.91], ["In", 1.98, 2.01, 2.9], ["In", -1.98, -2.01, 2.91], ["Al", -4.06, -0.01, 0.09], ["Al", 4.07, -0.01, 0.09]]}}}, "notes": {"on all the methods": ["Charges from +4 to −4 were calculated, in a supercell of 48 atoms whose images lie 10.6 Å apart. There, at one mean-value k-point, away from Γ, VASP relaxed 67 defect structures with PBEsol, and then, with r²SCAN, the best at each charge that the defect held. A relaxation stops, often at its first step in the second functional, once it is predicted to gain under 4 meV more in the first or 8 meV in the second (16 after its first step), and that gain is counted. One that runs out of steps may have up to 50 meV left. The size correction (after Kumagai and Oba) uses a static permittivity of 10.9 to 11.0 by axis. Of the structures in PBEsol, 32 began from random distortions, at charges of +3, +2, +1, 0, −1 and −2. Where PBEsol left other forms near the best there, the lowest few were relaxed in r²SCAN too. That stage found no clearly lower state that is counted.", "Only the nearest neighbours are listed, so longer bonds may be left out.", "Every value leaves out spin–orbit coupling, which in r²SCAN narrows the host's gap by 0.05 eV (3%). It is strong in the 5d shell of Re, so any level or spin that involves that shell is less sure.", "The host was relaxed with its symmetry kept. On a coarser k-mesh that both codes took, VASP's gap with the supercell's PAW files differs from our DFT code's in HSE06 by +0.003 eV (+0.1%), and in DD-RSH-CAM by +0.011 eV (+0.5%).", "DD-RSH-CAM's share of exact exchange comes from the electronic permittivity in r²SCAN, and wasn't made self-consistent. Fitted to the screening in the random-phase approximation on r²SCAN's bands, its inverse range is 1.22 Å⁻¹.", "The search can still miss a lower structure. In 91 settled defects of a random sample, twelve further random starting structures at each charge that they held lowered the least energy at some Fermi level by over 0.1 eV in 11, in r²SCAN's first supercell. The median of those falls was 0.4 eV (17% of the gap), and the largest 1.9 eV. Counting unstable charges too, 27 of 424 states fell by over 0.1 eV. This record's values include no such further random structures.", "To scale any error here, 0.1 eV is 4.4% of this crystal's gap in HSE06. The tests and other runs of ours that the methods' notes cite mostly used earlier builds of the programs."], "on r²SCAN": ["Aligned by the mean electrostatic potential, HSE06's valence-band top lies 0.27 eV below r²SCAN's, and its conduction-band bottom 0.08 eV above r²SCAN's, whose gap is 1.92 eV with the supercell's settings. Unless it is said below, a deep level stays put while those edges move, so its depth changes by that edge's shift.", "With r²SCAN, VASP also relaxed the states that are stable or nearly so in a larger supercell, of 96 atoms whose images lie 13.9 Å apart, and corrected them likewise. That changed their energies by +0.04 eV at +2, +0.09 eV at +1, +0.04 eV at 0, −0.10 eV at −1 and −0.27 eV at −2. The results include those changes, while the structures and the relaxation that follows a capture are the first cell's. Any other charge takes the change of the nearest one that was repeated. Counting from the valence-band top, the first cell alone gave (+2/+1) at 0.27 eV; (+1/0) at 0.83 eV; (0/−1) at 1.96 eV. A still larger cell might move (0/−1) by up to as much again, either way.", "At a charge of +2, with two unpaired electrons and 77% of the atoms' spin on one Re, it has 4 P at 2.31 Å, where Al had 4 P at 2.39 Å. At a charge of +1, with one unpaired electron and 73% of the atoms' spin on one Re, it has 4 P at 2.32 Å, where Al had 4 P at 2.39 Å. At a charge of 0, it has 4 P at 2.32 Å, where Al had 4 P at 2.39 Å. At a charge of −1, with one unpaired electron and 71% of the atoms' spin on one Re, it has 4 P at 2.31 to 2.34 Å, where Al had 4 P at 2.39 Å.", "These energies put the crystal 14 meV per atom above its competing phases of other formulas, which is within the functional's error, so it is taken as level with them, which narrows the chemical potentials' range or fixes them.", "At a charge of +1 the defect can capture an electron from the conduction-band bottom, which frees 1.49 eV. The atoms then move, by 0.9 amu^½ Å in mass-weighted distance, and give 0.11 eV to phonons, so the emission peaks at 1.38 eV. Of that relaxation, 0.05 eV is the correction for the cell's size, mostly for the ions' polarisation beyond it. The motion and its forces are only those within the cell. They relax too little within the cell for the phonons' energy to be told from noise, but by a classical estimate the band is 0.18 eV wide at half its height at 300 K. As it came, that energy is 30 meV, for a Huang–Rhys factor of 3.7, which is only for information. The two states' parabolas cross 4.3 eV up, which is the classical barrier to capture without light. Any error in HSE06's gap passes into these energies. This isn't the light of a transition within Re's own d or f shells, which wasn't calculated. With so little relaxation the barrier can't be told from noise either. In our tests of an earlier version of this method in GaN, emission peaks were 0.15 to 0.9 eV too low, or 4 to 26% of its gap.", "Where Re has a partly filled d or f shell, its levels are less sure, since r²SCAN misplaces such a shell.", "With the Fermi level at the valence-band top, the formation energy is 2.66 eV at a charge of +4 and 12.93 eV at −4. By these runs those charges are never stable, and in a larger cell the defect may not keep them.", "The size correction reaches 1.5 eV in the first supercell, so the energy at a charge of −3 is less sure.", "The chemical potentials rest on energies at 0 K in r²SCAN, by our DFT code, of the elements, the host and any competing phases, each relaxed within its symmetry and searched for lower magnetic states in small cells. Those phases were picked from lists of known and predicted crystals by earlier calculations and learned potentials' estimates, so one may have been missed. Unmeasured cells that seem to be only the host with a little of the guest weren't counted."], "on HSE06": ["Our DFT code then relaxed the perfect cell and ten of the defect's structures in HSE06, on the same lattice. The perfect cell's atoms hardly moved. The valence-band top and the gap of 2.27 eV are HSE06's by our DFT code for the crystal's own cell, whose atoms were relaxed likewise, but on a k-mesh and with its symmetry kept. That hardly changed the gap.", "At each structure's end our DFT code searched for a lower electronic state, with the net spin free. The atoms were held in that search, so it can miss a state that is lower only once they have moved. For the states that count it found none more than 0.03 eV lower.", "With r²SCAN, VASP also relaxed the states that are stable or nearly so in a larger supercell, of 96 atoms whose images lie 13.9 Å apart, and corrected them likewise. That changed their energies by +0.04 eV at +2, +0.09 eV at +1, +0.04 eV at 0, −0.10 eV at −1 and −0.27 eV at −2. HSE06 wasn't run in that cell, and its energies at those charges are given the same changes. A still larger cell might move a level by up to as much again, either way. Any other charge takes the change of the nearest one that was repeated.", "As the Fermi level rises through the gap, the defect's charge goes from +2 to +1, then 0, then −1. (+2/+1) lies 0.20 eV above the valence-band top and 2.07 eV below the conduction-band bottom. (+1/0) lies 0.71 eV above the valence-band top and 1.56 eV below the conduction-band bottom. (0/−1) lies 1.80 eV above the valence-band top and 0.47 eV below the conduction-band bottom.", "Counting from the valence-band top, the study from r²SCAN's energies, in the same gap, has (+2/+1) at 0.32 eV; (+1/0) at 0.78 eV; (0/−1) at 1.82 eV.", "At a charge of +2, with two unpaired electrons and 60% of the atoms' spin on one Re, it has 4 P at 2.30 Å, where Al had 4 P at 2.39 Å. At a charge of +1, with one unpaired electron and 60% of the atoms' spin on one Re, it has 4 P at 2.31 Å, where Al had 4 P at 2.39 Å. At a charge of 0, it has 4 P at 2.31 Å, where Al had 4 P at 2.39 Å. At a charge of −1, with one unpaired electron and 51% of the atoms' spin on one Re, it has 4 P at 2.32 Å, where Al had 4 P at 2.39 Å.", "The defect's own relaxation in HSE06 gained 0.02 eV at +4, 0.01 eV at +3, 0.00 eV at +2, 0.00 eV at +1, 0.01 eV at 0, 0.01 eV at −1, 0.01 eV at −2, 0.00 eV at −3 and 0.01 eV at −4.", "At a charge of +1 the defect can capture an electron from the conduction-band bottom, which frees 1.56 eV. The atoms then move, by 1.0 amu^½ Å in mass-weighted distance, and give 0.11 eV to phonons, so the emission peaks at 1.45 eV. Of that relaxation, 0.05 eV is the correction for the cell's size, mostly for the ions' polarisation beyond it. The motion and its forces are only those within the cell. They relax too little within the cell for the phonons' energy to be told from noise, but by a classical estimate the band is 0.17 eV wide at half its height at 300 K. As it came, that energy is 34 meV, for a Huang–Rhys factor of 3.1, which is only for information. The two states' parabolas cross 5.0 eV up, which is the classical barrier to capture without light. Any error in HSE06's gap passes into these energies. This isn't the light of a transition within Re's own d or f shells, which wasn't calculated. With so little relaxation the barrier can't be told from noise either. This hybrid's light, as it's calculated here, wasn't checked against measurement.", "Where Re has a partly filled d or f shell, its levels are less sure, since its starting structures and spins come from semilocal functionals, and a hybrid too can misplace such a shell. That near the valence-band top, and at so high a charge, (+2/+1) may not lie in the gap at all, given the error of the correction for the cell's size."], "on DD-RSH-CAM": ["Our DFT code then relaxed the perfect cell and ten of the defect's structures in DD-RSH-CAM, on the same lattice. The perfect cell's atoms moved by up to 0.01 Å, which gained 0.00 eV, and the defect's structures were given the same moves beforehand. The valence-band top and the gap of 2.38 eV are DD-RSH-CAM's by our DFT code for the crystal's own cell, whose atoms were relaxed likewise, but on a k-mesh and with its symmetry kept. That hardly changed the gap. DD-RSH-CAM's share of exact exchange falls from 100% at short range to 12% at long range, which is the inverse of the crystal's electronic permittivity, and is half way between at 0.4 Å.", "At each structure's end our DFT code searched for a lower electronic state, with the net spin free. The atoms were held in that search, so it can miss a state that is lower only once they have moved. For the states that count it found none more than 0.03 eV lower.", "With r²SCAN, VASP also relaxed the states that are stable or nearly so in a larger supercell, of 96 atoms whose images lie 13.9 Å apart, and corrected them likewise. That changed their energies by +0.04 eV at +2, +0.09 eV at +1, +0.04 eV at 0, −0.10 eV at −1 and −0.27 eV at −2. DD-RSH-CAM wasn't run in that cell, and its energies at those charges are given the same changes. A still larger cell might move a level by up to as much again, either way. Any other charge takes the change of the nearest one that was repeated.", "As the Fermi level rises through the gap, the defect's charge goes from +2 to +1, then 0, then −1. (+2/+1) lies 0.28 eV above the valence-band top and 2.09 eV below the conduction-band bottom. (+1/0) lies 0.78 eV above the valence-band top and 1.60 eV below the conduction-band bottom. (0/−1) lies 1.86 eV above the valence-band top and 0.51 eV below the conduction-band bottom.", "Counting from the valence-band top, the study from r²SCAN's energies, in HSE06's gap of 2.3 eV, has (+2/+1) at 0.32 eV; (+1/0) at 0.78 eV; (0/−1) at 1.82 eV. That puts (+2/+1) 1.94 eV, (+1/0) 1.49 eV and (0/−1) 0.44 eV below HSE06's conduction-band bottom.", "At a charge of +2, with two unpaired electrons and 65% of the atoms' spin on one Re, it has 4 P at 2.30 Å, where Al had 4 P at 2.39 Å. At a charge of +1, with one unpaired electron and 64% of the atoms' spin on one Re, it has 4 P at 2.31 Å, where Al had 4 P at 2.39 Å. At a charge of 0, it has 4 P at 2.31 Å, where Al had 4 P at 2.39 Å. At a charge of −1, with one unpaired electron and 53% of the atoms' spin on one Re, it has 4 P at 2.32 Å, where Al had 4 P at 2.39 Å.", "The defect's own relaxation in DD-RSH-CAM gained 0.02 eV at +4, 0.01 eV at +3, 0.00 eV at +2, 0.00 eV at +1, 0.00 eV at 0, 0.01 eV at −1, 0.02 eV at −2, 0.01 eV at −3 and 0.01 eV at −4.", "At a charge of +1 the defect can capture an electron from the conduction-band bottom, which frees 1.60 eV. The atoms then move, by 1.0 amu^½ Å in mass-weighted distance, and give 0.11 eV to phonons, so the emission peaks at 1.49 eV. Of that relaxation, 0.05 eV is the correction for the cell's size, mostly for the ions' polarisation beyond it. The motion and its forces are only those within the cell. They relax too little within the cell for the phonons' energy to be told from noise, but by a classical estimate the band is 0.17 eV wide at half its height at 300 K. As it came, that energy is 34 meV, for a Huang–Rhys factor of 3.1, which is only for information. The two states' parabolas cross 5.2 eV up, which is the classical barrier to capture without light. Any error in DD-RSH-CAM's gap passes into these energies. This isn't the light of a transition within Re's own d or f shells, which wasn't calculated. With so little relaxation the barrier can't be told from noise either. This hybrid's light, as it's calculated here, wasn't checked against measurement.", "Where Re has a partly filled d or f shell, its levels are less sure, since its starting structures and spins come from semilocal functionals, and a hybrid too can misplace such a shell. That near the valence-band top, and at so high a charge, (+2/+1) may not lie in the gap at all, given the error of the correction for the cell's size."]}, "run_times": ["HSE06 single point, with a search for lower states, in our DFT code, 2 runs (48 atoms): 46 to 178 s each on 8 vCPUs (AMD EPYC, Intel Xeon).", "HSE06 relaxation, with a search for lower states, in our DFT code, 11 runs (48 atoms): 47 to 856 s each on 8 vCPUs (AMD EPYC, Intel Xeon).", "HSE06 band edges of the host in our DFT code, 2 runs (4 atoms): 12 to 17 s each on 16 vCPUs (Intel Xeon).", "HSE06 relaxation of the host's own cell in our DFT code (4 atoms): 10 s on 8 vCPUs (Intel Xeon).", "DD-RSH-CAM single point, with a search for lower states, in our DFT code, 2 runs (48 atoms): 86 to 170 s each on 8 vCPUs (AMD EPYC, Intel Xeon).", "DD-RSH-CAM relaxation, with a search for lower states, in our DFT code, 11 runs (48 atoms): 112 to 1,477 s each on 8 vCPUs (AMD EPYC, Intel Xeon).", "DD-RSH-CAM band edges of the host in our DFT code, 2 runs (4 atoms): 14 to 15 s each on 16 vCPUs (Intel Xeon).", "DD-RSH-CAM relaxation of the host's own cell in our DFT code (4 atoms): 28 s on 8 vCPUs (Intel Xeon).", "HSE06 single point of a reference in our DFT code, 2 runs (1 to 2 atoms): 9 to 20 s each on 8 vCPUs (AMD EPYC).", "r²SCAN single point, with a search for lower states, in our DFT code, 5 runs (48 atoms): 30 to 129 s each on 8 vCPUs (AMD EPYC, Intel Xeon).", "r²SCAN single point of a reference in our DFT code, 2 runs (1 to 2 atoms): 3 to 13 s each on 8 vCPUs (AMD EPYC, Intel Xeon).", "G₀W₀ of the host in our DFT code (4 atoms): 7 s on 16 vCPUs (AMD EPYC).", "G₀W₀ of a doped supercell in our DFT code (48 atoms): 63 s on 16 vCPUs (AMD EPYC)."]}